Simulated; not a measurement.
{"formula": "RbZn2In2F7", "space_group": "R32", "property": "spin–orbit splittings at the band edges", "method": {"name": "r²SCAN with spin–orbit coupling", "program": "dft", "known_error": "In our tests on 11 semiconductors with no atom heavier than tellurium, r²SCAN's split-off energies were typically 5% under the measured ones (in Carrier and Wei, arXiv:cond-mat/0403409), while its gaps are usually too narrow, and its spin splittings have had only one test against measurement (Sakano et al., arXiv:1205.3005)."}, "notes": ["The bands, and so the gap, were made self-consistent with spin–orbit coupling, with no atom moved.", "Coordinates of k are in the reciprocal axes of the conventional cell.", "The remaining notes are on the crystal's structure and ground state.", "The gap of a halide in r²SCAN is typically 25 to 35% too narrow, by our tests."], "values": {"r²SCAN_gap_without_the_coupling_eV": 1.76, "r²SCAN_gap_with_the_coupling_eV": 1.75, "valence_top_at": "Γ", "conduction_bottom_at": "near k = (0.33, 0.33, 0)", "valence_spin_splitting_meV": 0, "valence_spin_splitting_coefficient_α_eV_Å": "under 0.05", "conduction_spin_splitting_meV": 0}, "structure": {"cell": {"a": 5.866, "c": 23.754}, "sites": [["Rb", "3a", 0, 0, 0], ["Zn", "6c", 0, 0, 0.4186], ["In", "6c", 0, 0, 0.203], ["F", "3b", 0, 0, 0.5], ["F", "18f", 0.0135, 0.42, 0.934]], "relaxed_in": "r²SCAN", "starting_structure": "a calculated one from the Alexandria database"}, "ground_state": {"method": "r²SCAN", "program": "dft", "energy_above_hull_meV_per_atom": 107, "magnetic_order": "none"}, "notes_on_the_results": {"notes": ["Without the coupling, neither edge is a threefold level that lies clear of the other bands, so no split-off energy is given.", "Spins at the valence edge: the band's two branches lie within 1 meV of each other. Near Γ they have no splitting that is linear in k, or one with a coefficient under 0.05 eV Å.", "Spins at the conduction edge: the band's two branches lie within 1 meV of each other. The edge is a valley away from the k-points at which time reversal makes them meet, so it has no linear coefficient."]}, "run_times": {"this_property": ["r²SCAN+SOC single point with band energies (12 atoms, 49 k-points, with a search for the band edges over many further k-points): 33 s on 16 vCPUs (Intel Xeon)."]}}